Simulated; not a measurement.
{"formula": "PbTe", "space_group": "Fm-3m", "property": "surface energy and band edges", "of": {"face": "(2 1 0)", "termination": "half a plane of PbTe, with PbTe at 1.45 Å beneath it as cut"}, "method": {"name": "r²SCAN+rVV10 on a slab, with HSE06 for the band edges that are marked so", "program": "dft", "known_error": "In our tests on ten faces, ionisation energies were on average 0.4 eV off in HSE06 and 0.8 in r²SCAN, and up to 1.1 and 1.7 too low (MgO), and seven faces' affinities 0.3 and 0.4 eV off on average, and up to 0.9 and 1.2; the surface energy is untested."}, "notes": ["The cut leaves half of one plane on each side, and a face that ends in a whole plane can have very different values. The measurements needn't be of this ending.", "The cut breaks 12.7 Pb–Te (3.25 Å) bonds per nm², for the two new faces together.", "The slab is bare and stoichiometric. A learned potential (PET-OMat) chose its cut and starting positions, from which r²SCAN+rVV10 relaxed it, with its middle held. A reconstruction may have been missed.", "The remaining notes are on the crystal's structure and ground state.", "The ground state's two gaps alone don't show whether spin–orbit coupling has inverted the bands.", "Without spin–orbit coupling, the gap in r²SCAN+rVV10 of a compound of Pb, Bi or Po can be far wider than the real one, as it is in PbTe and Bi₂Te₃.", "With spin–orbit coupling a gap in r²SCAN+rVV10 is usually too narrow, unless the bands are inverted, so it needn't be nearer the real one than the gap without."], "caution": "Some of these results are doubtful; see the notes after them.", "values": {"surface_energy_J_per_m2": 0.46, "ionisation_energy_eV": 4.78, "electron_affinity_eV": 3.77, "ionisation_energy_hse06_eV": 4.85, "electron_affinity_hse06_eV": 3.7, "gap_at_face_eV": 1.02, "tensile_surface_stress_averaged_over_directions_N_per_m": 0.3, "outer_atoms_move_out_from_slab_middle_A": {"Pb": -0.2, "Te": 0.01}}, "measured": ["The measured electron affinity is 4.6 ± 0.3 eV, by photoemission (Spicer and Lapeyre, Physical Review, 1965).", "A measured value depends on the face, and on how clean and flat the surface was.", "Measured on TePb (Fm-3m): electron affinity 4.6 eV (photoemission).", "Measured on PbTe (cubic, Fm-3m): electron affinity 4.6 eV (298 K).", "Measured on PbTe (Fm-3m): electron affinity 4.6 eV.", "Measured on PbTe (Fm-3m): ionisation energy 5 eV (photoemission threshold).", "Measured on PbTe (Fm-3m): ionisation energy 5 eV (sum of gap and electron affinity)."], "structure": {"cell": {"a": 6.492}, "sites": [["Pb", "4a", 0, 0, 0], ["Te", "4b", 0.5, 0.5, 0.5]], "relaxed_in": "r²SCAN+rVV10", "starting_structure": "a measured one from the Crystallography Open Database", "slab": {"atoms": 60, "thickness_A": 21.8, "surface_cell": {"a": 6.49, "b": 14.52, "gamma": 90.0}}}, "ground_state": {"method": "r²SCAN+rVV10", "program": "dft", "energy_above_hull_meV_per_atom": 0, "magnetic_order": "none"}, "notes_on_the_results": {"notes": ["The final run, on a finer mesh than the relaxation's, leaves forces of up to 0.13 eV/Å, so the moves are rough.", "The values leave out spin–orbit coupling, which takes the crystal's gap from 1.02 to 0.09 eV, and can move both band edges. If it inverts the bands, the real face may have states that cross the gap.", "Another cut of this face gives 0.44 J/m²."]}, "run_times": {"this_property": ["The learned potential PET-OMat, screening and relaxations of candidate slabs, 3 runs (at most 128 atoms): from 19 s (1 face) to 57 s (8 faces) on 16 vCPUs, summing to 1.7 min.", "r²SCAN+rVV10 relaxation in a fixed cell, 2 runs (16 k-points, cell with vacuum): 33 s (10 atoms, 4 steps) and 47 s (14 atoms, 3 steps) on 4 vCPUs (AMD EPYC).", "r²SCAN+rVV10 relaxation in a fixed cell, 8 runs (cell with vacuum): from 39 s (16 atoms, 12 k-points, 4 steps) to 12 min (60 atoms, 6 k-points, 4 steps) on 16 vCPUs (AMD EPYC), summing to 23 min.", "r²SCAN+rVV10 single point, 12 runs: from 3 s (2 atoms, 200 k-points) to 42 s (22 atoms, 4 k-points, cell with vacuum) on 4 vCPUs (AMD EPYC), summing to 3.5 min.", "r²SCAN+rVV10 single point, 7 runs (cell with vacuum): from 31 s (44 atoms, 2 k-points) to 4.0 min (60 atoms, 8 k-points) on 16 vCPUs, summing to 9.7 min.", "r²SCAN+rVV10 single point with band energies, 5 runs (cell with vacuum): from 10 s (14 atoms, 25 k-points, bands at 17 k-points) to 5.8 min (60 atoms, 8 k-points, bands at 14 k-points) on 16 vCPUs, summing to 11 min.", "r²SCAN+rVV10 single point with band energies, 2 runs (2 atoms, bands at 1 k-point): 2 s (6×6×6 k-mesh) and 2 s (5×5×5 k-mesh) on 4 vCPUs (AMD EPYC).", "HSE06 single point with band energies (2 atoms, 6×6×6 k-mesh, bands at 1 k-point): 7 s on 16 vCPUs (Intel Xeon).", "HSE06 single point, 4 runs (cell with vacuum): from 38 s (10 atoms, 9 k-points) to 8.3 min (22 atoms, 4 k-points) on 16 vCPUs (AMD EPYC), summing to 15 min.", "HSE06 single point (44 atoms, 2 k-points, cell with vacuum): 11 min on 32 vCPUs (AMD EPYC).", "Together these used 22 vCPU-hours.", "These runs were for 5 cuts of its faces together."]}}